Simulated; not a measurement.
{"formula": "Mg2Rh3Sb", "space_group": "Cmmm", "property": "electric field gradients and quadrupole couplings", "method": {"name": "r²SCAN", "program": "dft", "known_error": "In our tests on 74 crystals, 83 quadrupole couplings of various elements lay typically 10% from the measured ones, and within 25% four times in five, though small ones can be far off."}, "notes": ["The gradients are for atoms at rest. Vzz is the tensor's principal value of largest size. A coupling is the size of eQVzz/h, for the isotope's tabulated quadrupole moment Q (Stone, IAEA, INDC(NDS)-0833, 2021). A site's number counts its element's sites in the structure's order.", "Spin–orbit coupling is left out, which can move the gradients at and beside Sb. In our tests it moved some heavy elements' by next to nothing, and Bi's in Bi₂Se₃ by over half."], "caution": "Some of these results are doubtful; see the notes after them.", "structure": {"cell": {"a": 4.457, "b": 13.432, "c": 6.188}, "sites": [["Mg", "2a", 0, 0, 0], ["Mg", "2d", 0, 0, 0.5], ["Mg", "4i", 0, 0.3328, 0], ["Rh", "4l", 0, 0.5, 0.2486], ["Rh", "8n", 0, 0.1718, 0.2606], ["Sb", "4j", 0, 0.3425, 0.5]], "relaxed_in": "r²SCAN", "starting_structure": "a calculated one from the Alexandria database"}, "values": {"sites": {"Mg1": {"Vzz_1e21_V_per_m2": 0.36, "asymmetry": 0.57, "isotope": "25Mg", "quadrupole_coupling_size_MHz": 1.75, "highest_NQR_line_MHz": 0.498}, "Mg2": {"Vzz_1e21_V_per_m2": -0.83, "asymmetry": 0.17, "isotope": "25Mg", "quadrupole_coupling_size_MHz": 3.98, "highest_NQR_line_MHz": 1.19}, "Mg3": {"Vzz_1e21_V_per_m2": 0.91, "asymmetry": 0.35, "isotope": "25Mg", "quadrupole_coupling_size_MHz": 4.39, "highest_NQR_line_MHz": 1.29}, "Rh1": {"Vzz_1e21_V_per_m2": 3.29, "asymmetry": 0.39}, "Rh2": {"Vzz_1e21_V_per_m2": -2.9, "asymmetry": 0.29}, "Sb": {"Vzz_1e21_V_per_m2": 1.82, "asymmetry": 0.79, "Vzz_axis": "along b", "isotope": "121Sb", "quadrupole_coupling_size_MHz": 23.9, "highest_NQR_line_MHz": 6.54}}}, "ground_state": {"method": "r²SCAN", "program": "dft", "energy_above_hull_meV_per_atom": 53, "magnetic_order": "none"}, "notes_on_the_results": {"notes": ["By Löwdin's projections, Sb's p orbital along the axis of Vzz holds 1.12 electrons, and the two across it 1.17 each on average. These counts move charge from anions to cations, so they compare only between sites with like neighbours, and to about 0.03 electron. In our tests an imbalance of under 0.2 electron followed the gradient poorly.", "At Mg1, Mg2, Mg3, Rh1 and Rh2, a coarser mesh of k-points may change the gradient by up to a quarter, or by 0.04 × 10²¹ V/m² where it is small.", "The remaining notes are on the crystal's structure and ground state.", "The crystal lies 53 meV per atom above another structure of this formula, one from OQMD in space group P-3m1."]}, "run_times": {"this_property": ["r²SCAN single point with electric field gradients (12 atoms, 1,050 k-points): 17 s on 16 vCPUs (Intel Xeon).", "r²SCAN single point with electric field gradients (12 atoms, 480 k-points): 62 s on 4 vCPUs (Intel Xeon).", "r²SCAN single point (12 atoms, 480 k-points): 85 s on 4 vCPUs (Intel Xeon).", "Together these used 14 vCPU-minutes."]}}